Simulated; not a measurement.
{"formula": "Ca2Si", "space_group": "Fm-3m", "property": "spin–orbit splittings at the band edges", "method": {"name": "r²SCAN with spin–orbit coupling", "program": "dft", "known_error": "In our tests on 11 semiconductors with no atom heavier than tellurium, r²SCAN's split-off energies were typically 5% under the measured ones (in Carrier and Wei, arXiv:cond-mat/0403409), while its gaps are usually too narrow, and its spin splittings have had only one test against measurement (Sakano et al., arXiv:1205.3005)."}, "notes": ["The bands, and so the gap, were made self-consistent with spin–orbit coupling, with no atom moved.", "The crystal has an inversion, which with time reversal keeps every level twofold, so no band's spins are split.", "Coordinates of k are in the reciprocal axes of the conventional cell."], "structure": {"cell": {"a": 7.16}, "sites": [["Ca", "8c", 0.25, 0.25, 0.25], ["Si", "4a", 0, 0, 0]], "relaxed_in": "r²SCAN", "starting_structure": "a calculated one from the Materials Project"}, "values": {"r²SCAN_gap_without_the_coupling_eV": 0.78, "r²SCAN_gap_with_the_coupling_eV": 0.78, "valence_top_at": "near k = (0.99, 0.24, 0.24)", "conduction_bottom_at": "X", "valence_spin_splitting_meV": 0, "valence_spin_splitting_coefficient_α_eV_Å": 0, "conduction_spin_splitting_meV": 0, "conduction_spin_splitting_coefficient_α_eV_Å": 0}, "measured": ["Measured on Ca2Si (Pnma): band gap 0.9 eV (298 K, from conductivity slope or optical absorption edge, not stated which)."], "ground_state": {"method": "r²SCAN", "program": "dft", "energy_above_hull_meV_per_atom": 0, "magnetic_order": "none"}, "notes_on_the_results": {"notes": ["Without the coupling, neither edge is a threefold level that lies clear of the other bands, so no split-off energy is given.", "The remaining notes are on the crystal's structure and ground state.", "At its size, the gap in r²SCAN is typically 20 to 40% too narrow, by our tests, and can be under half the real one."]}, "run_times": {"this_property": ["r²SCAN+SOC single point with band energies (3 atoms, 6×6×6 k-mesh, with a search for the band edges over many further k-points): 10 s on 4 vCPUs (AMD EPYC)."]}}